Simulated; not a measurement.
{"formula": "CaLa4As5", "space_group": "Immm", "property": "relaxed structure and formation energy", "method": {"name": "r²SCAN+rVV10", "program": "dft"}, "notes": ["A learned potential took the relaxation's first steps, and DFT finished it. No distortion of lower symmetry was looked for, except any that an order of spins or orbitals brings, so the crystal may be unstable against one.", "The hull is built from a list of measured and predicted phases of these elements, in the same method. Most of those were relaxed by a learned potential and then loosely by DFT, which in a few left the potential's cell as it was.", "The states at the Fermi level are averaged over about 0.1 eV.", "A label such as La1 counts that element's sites, in the structure's order.", "The formation energy is relative to fcc Ca, double hcp La and grey As.", "Our list of phases has no other structure of this formula, so none was compared."], "values": {"formation_energy_eV_per_atom": -1.66, "energy_above_hull_meV_per_atom": 66, "cohesive_energy_eV_per_atom": 5.1, "band_gap_eV": 0.0, "states_at_fermi_level_per_eV_per_atom": 0.6, "unenhanced_sommerfeld_coefficient_mJ_per_K2_per_mol_of_atoms": 1.42, "density_g_per_cm3": 5.55, "volume_Å3_per_atom": 29.01, "magnetic_order": "none", "dimensions_of_bonding": 3, "is_polar": false, "nearest_neighbours_Å": {"La–As": 3.03, "Ca–As": 3.07}, "neighbours": {"Ca": "6 As (2 at 3.07 and 4 at 3.09 Å) [CaAs₆ octahedron]", "La1": "6 As (2 at 3.03, 2 at 3.07 and 2 at 3.11 Å) [LaAs₆ octahedron]", "La2": "6 As (2 at 3.04, 2 at 3.07 and 2 at 3.10 Å) [LaAs₆ octahedron]", "As1": "4 La at 3.04 Å and 2 Ca at 3.07 Å", "As2": "4 La (2 at 3.03 and 2 at 3.07 Å) and 2 Ca at 3.09 Å", "As3": "6 La (2 at 3.07, 2 at 3.10 and 2 at 3.11 Å)"}, "lowest_mixture_of_other_formulas": [{"formula": "LaAs", "space_group": "Fm-3m", "share_of_atoms": 0.8, "formation_energy_eV_per_atom": -1.834, "structure_is_from": "the Materials Project"}, {"formula": "CaAs", "space_group": "P-62m", "share_of_atoms": 0.2, "formation_energy_eV_per_atom": -1.292, "structure_is_from": "the Materials Project"}], "energy_above_that_mixture_meV_per_atom": 66}, "structure": {"cell": {"a": 4.357, "b": 6.136, "c": 21.702}, "sites": [["Ca", "2a", 0, 0, 0], ["La", "4i", 0, 0, 0.1983], ["La", "4i", 0, 0, 0.4022], ["As", "2d", 0.5, 0, 0.5], ["As", "4j", 0.5, 0, 0.1009], ["As", "4j", 0.5, 0, 0.3006]], "relaxed_in": "r²SCAN+rVV10", "before_relaxation": {"source": "a calculated one from the Alexandria database", "space_group": "Immm", "cell": {"a": 4.371, "b": 6.154, "c": 21.81}, "sites": [["Ca", "2a", 0, 0, 0], ["La", "4i", 0, 0, 0.1986], ["La", "4i", 0, 0, 0.4021], ["As", "2d", 0.5, 0, 0.5], ["As", "4j", 0.5, 0, 0.1018], ["As", "4j", 0.5, 0, 0.301]]}}, "notes_on_the_results": {"notes": ["Through its 6 As, Ca shares edges with 2 Ca and 10 La, and corners with 2 Ca (Ca–As–Ca 180°) and 4 La. Through its 6 As, La1 shares edges with 1 Ca and 11 La, and corners with 2 Ca and 4 La (La–As–La 179 to 180°). Through its 6 As, La2 shares edges with 4 Ca and 8 La, and corners with 6 La (La–As–La 177 to 180°).", "No lower state came from starting with parallel spins."], "on_the_method": {"known_error": "On compounds with a large volume per atom in our tests, it missed measured formation enthalpies by 0.06 eV per atom and volumes by 1.7% on average. Its competing phases and elements may have used any of our builds. Put on one zero, their energies agreed within 0.13 meV per atom in nine of ten, but about one magnetic run in fifty ended in another state."}}, "run_times": {"relaxation_and_ground_state": ["The learned potential PET-MAD, first guess at the structure, which DFT may not use (10 atoms): 12 s on 4 vCPUs (AMD EPYC).", "r²SCAN+rVV10 single point, 2 runs (10 atoms): 16 s (120 k-points, light settings) and 19 s (36 k-points, spin-polarised) on 4 vCPUs (AMD EPYC).", "r²SCAN+rVV10 single point, 3 runs (10 atoms): from 10 s (120 k-points, spin-polarised, light settings) to 12 s (336 k-points) on 16 vCPUs (AMD EPYC), summing to 32 s.", "r²SCAN+rVV10 relaxation (10 atoms, 200 k-points, 4 steps): 15 s on 16 vCPUs (AMD EPYC).", "r²SCAN+rVV10 single point with band energies (10 atoms, 160 k-points, bands at 156 k-points): 24 s on 16 vCPUs (AMD EPYC).", "Together these used 22 vCPU-minutes."]}}